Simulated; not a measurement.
{"formula": "RbKUBr6", "space_group": "P-31c", "property": "orbital make-up of the electronic states", "method": {"name": "r²SCAN+U (U = 1 eV on uranium), with Löwdin's projections of the states", "program": "dft", "known_error": "We haven't tested it with a U on an f shell, and without a U another choice of orbitals often changes a share by 10 to 60% of itself, and typically moves a centre by 0.1 eV, or by 0.3 for an early metal's d and 0.7 for a metal's p."}, "notes": ["The DFT code projects the states on free atoms' orbitals, made orthogonal by Löwdin's method, and our own script averages over energy, so counts and shares are approximate.", "A shell's centre is the mean energy of the middle 80% of its filled states, over all its element's atoms, and its marks are the means around their 10% and 90% points. Its count includes its share of the bonds, so a formally empty shell has one too.", "Energies are from the valence-band top, and states are counted down to −12 eV, or −17 for Rb 4p, K 3p, U 6d and Br 4p. A shell may have gaps between its marks, so its centre is a mean and needn't be a level. Weight in a distant band can pull a mark far out, and the centre too.", "The U lowers the filled states of the shell that it acts on and raises the empty ones, so these figures depend on its size.", "In reality the 5f states of U are much changed by spin–orbit coupling and by correlation, which are left out, so their figures are only a rough guide.", "The shares of the highest filled and the lowest empty state are means over any states that are degenerate with them. Those within 0.3 eV can differ, since a flatter band nearby can outweigh that state.", "The rest of the states lies in shells that aren't named, such as most elements' outer s, or in no orbital, as between the atoms. Most metals' empty p shells aren't projected on, so their neighbours' counts and shares take in part of that weight.", "The d shell of U is wide enough to take in part of the neighbours' states, so its weight in the filled states can be too high.", "These states are calculated without spin–orbit coupling, which would split Br 4p and Rb 4p.", "The remaining notes are on the crystal's structure and ground state.", "The ground state's moments on uranium are the spins alone, without the orbital moments that spin–orbit coupling brings. The real moments on uranium, and their order, may be quite different, or they may vanish.", "In our tests on UO₂, CeO₂ and CeF₃, the gap in r²SCAN+U was about 1 to 3 eV too narrow (against the measured gaps in Chen and Kaltsoyannis, J. Phys. Chem. C 126, 11426, 2022; Lukens et al., Chemical Science, 2023; and Itoh et al., Journal of Luminescence, 2009).", "With spin–orbit coupling a gap in r²SCAN+U is usually too narrow, so it needn't be nearer the real one than the gap without.", "r²SCAN+U can choose the wrong magnetic order, or give one to a crystal that really has none."], "caution": "The crystal's structure or ground state is in some doubt; see the notes after the results.", "structure": {"cell": {"a": 8.057, "c": 13.664}, "sites": [["Rb", "2b", 0, 0, 0], ["K", "2c", "1/3", "2/3", 0.25], ["U", "2d", "2/3", "1/3", 0.25], ["Br", "12i", 0.0465, 0.3891, 0.6309]], "relaxed_in": "r²SCAN+U (U = 1 eV on uranium)", "starting_structure": "a calculated one from the Alexandria database"}, "values": {"filled_shells": {"Rb 4p": {"electrons_per_atom": 6.0, "centre_eV": -9.78, "lower_mark_eV": -9.8, "upper_mark_eV": -9.8}, "K 3p": {"electrons_per_atom": 6.0, "centre_eV": -12.42, "lower_mark_eV": -12.5, "upper_mark_eV": -12.4}, "U 6d": {"electrons_per_atom": 2.2, "centre_eV": null, "lower_mark_eV": null, "upper_mark_eV": -2.1}, "U 5f": {"electrons_per_atom": 2.8, "centre_eV": -0.65, "lower_mark_eV": -1.7, "upper_mark_eV": 0.0}, "Br 4p": {"electrons_per_atom": 5.4, "centre_eV": -1.67, "lower_mark_eV": -2.6, "upper_mark_eV": -0.9}}, "shares_within_0.3_eV_of_the_valence_band_top_percent": {"U 5f": 77, "Br 4p": 22, "the rest": 1}, "shares_within_0.3_eV_of_the_conduction_band_bottom_percent": {"U 5f": 85, "Br 4p": 13, "the rest": 2}, "shares_of_the_highest_filled_state_percent": {"U 5f": 75, "Br 4p": 24, "the rest": 1}, "shares_of_the_lowest_empty_state_percent": {"U 5f": 87, "Br 4p": 11, "the rest": 3}, "other_spins_edge_below_the_valence_band_top_eV": 0.81, "other_spins_edge_above_the_conduction_band_bottom_eV": 0.99, "top_and_bottom_have_opposite_spins": false}, "ground_state": {"method": "r²SCAN+U", "program": "dft", "energy_above_hull_meV_per_atom": 27, "magnetic_order": "ferromagnetic", "kind_of_order_is_decided_in_this_method": false}, "notes_on_the_results": {"notes": ["Part of U 6d lies far down, among the s bands, which pull its lower mark down to −13.9 eV, and can pull its centre too, which comes out at −3.93 eV, so neither is given as a value.", "The highest energy at which Rb 4p holds most of the states is −9.76 eV, and the next band begins 6.70 eV above that. The highest energy at which K 3p holds most of the states is −12.36 eV, and the next band begins 2.55 eV above that.", "The remaining notes are on the crystal's structure and ground state.", "The magnetic order is undecided, since the lowest states are too close to rank with confidence. The spins lie 8.1 Å or more apart and hardly couple, so they would be paramagnetic at all but the lowest temperatures.", "The electrons with a U may settle in several states, and this is the lowest that a search found in this cell."]}, "run_times": {"this_property": ["r²SCAN+U single point with density of states (18 atoms, 48 k-points, 256-point k-mesh for the density of states, spin-polarised): 62 s on 16 vCPUs (Intel Xeon)."]}}